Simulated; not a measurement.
{"material": "amorphous SiO₂/largely crystalline HfO₂ with an oxide layer of 50% Dy and 50% Hg", "family": "dipole layers between amorphous silica and largely crystalline hafnia", "design": {"dopant": "Hg", "codopant": "Dy", "share": 50}, "added_cations_1e14_per_cm2": {"Dy": 3.63, "Hg": 3.63}, "method": "Learned potentials made this structure. NEP89 quenched the two films, and PET-MAD relaxed them, and then, with every mass set to 25 u, melted the middle of the stack at 5000 K, held it at 3200 K for 4.5 ps, cooled it to 1400 K in 9 ps and then to 100 K, and relaxed it. r²SCAN in our DFT code at 500 eV (PAW, Γ point, dipole correction) then relaxed it for up to 12 steps, towards 0.12 eV/Å. Atoms tagged 0 stayed where the potentials put them, and those tagged 2 moved as one body. The undoped stacks' and crystalline oxides' values were calculated beforehand in our DFT code, with the same PAW files. A threshold shift is the vacuum step of a blank, which is the same stack with a layer of HfO₂, less this stack's. The learned potential is poor for open 4f shells, so it melted Y in place of Dy, and only the DFT relaxation tells the two apart. There Dy is trivalent, with its 4f electrons held in the core, so their levels are left out of the gap.", "check_against_measurements": "This method missed its check: for six elements, differences between mean shifts were 0.32 V off, where 0.25 was allowed and predicting no change gives 0.44. That supports a large change's direction, and not its size. The other quantities are unchecked. Measured with Dy alone, in other stacks: about −0.25 V from a 1 nm cap, of which an unknown share reached the interface (Van Elshocht et al., Journal of Vacuum Science and Technology B 27, 209, 2009). No measured shift was compared for Hg.", "limits": "There is no silicon channel, gate metal or fixed charge, and the layer was put at the interface by hand. The potentials have no explicit long-range electrostatics. PET-MAD's energies favour large dipoles more than r²SCAN's do, so it probably exaggerates differences between layers. The slab's free faces can set its gap. The melt's height is fixed by an assumed volume for each oxide, which the added thickness mostly repeats.", "note": "This is one small glass. Its step scatters from glass to glass by 0.6 to 1.2 V, depending on the layer, so only the mean of many is a prediction. A state's shares are as our DFT code divides it among the atoms, and another division would give other shares.", "caution": "Some of these results are doubtful; see the notes after them.", "zero_of_the_shifts": "The blank only adds HfO₂ to HfO₂, which should shift nothing, yet its vacuum step lies 0.26 ± 0.05 V from that of the stack with no layer, for an unknown cause. So the zero of these shifts is unsure by about that much, and those from the blank were mostly more negative than the measured ones.", "r2SCAN": {"vacuum_step_hafnia_less_silica_eV": -0.941, "slab_gap_eV": 1.494, "highest_filled_state_shares": {"Si": 0.01, "O": 0.93, "Hf": 0.03, "Hg": 0.02, "Dy": 0.01}, "lowest_empty_state_shares": {"Si": 0.01, "O": 0.49, "Hf": 0.01, "Hg": 0.47, "Dy": 0.02}, "threshold_shift_V": -1.081, "largest_force_left_eV_per_angstrom": 0.068, "dopants": {"Dy": {"effective_coordination_number": 5.55, "oxygen_bond_angstrom": 2.269, "share_of_its_oxygens_on_Si": 0.24, "share_of_its_oxygens_on_Hf": 0.76}, "Hg": {"effective_coordination_number": 2.21, "oxygen_bond_angstrom": 2.064, "share_of_its_oxygens_on_Si": 0.56, "share_of_its_oxygens_on_Hf": 0.44}}, "Si_O_Si_bridges": 44, "oxygens_on_one_Si": 8, "O_O_bonds": 0}, "structure_from_the_learned_potentials": {"cell_angstrom": [10.5, 10.5, 29.0], "elements": "Si O Si O Si O Si Si O O O Si O Si O O O Si O O O O Si O Si O O O O Si O O O O O O Si Si Si Si Si O O O O O Si O O O O O O O O O Si O O O Si Si O O O Si O Si O O Si Si O O Hf Hf O O Hf O Hf O O O O Hf Hf O Hf O Hf O O Hf O O O O O Hf O Hf O O O O Hf O O O O Hf O O Hf O O Hf Hf O O Hf O Hf Hf O Hf O O O Hf O O O Hf O O O O O O Hf Hf O O O O Hg Hg O O O O Dy O Hg Dy O Dy Hg Dy O", "tags": "010100001111110111111101100110010010111010000111100000100001010011010010121221122121122112221112211121211111221211112211122212121221221222121222111111111111111111", "positions_angstrom": [[3.743, 9.258, 7.218], [5.205, 3.311, 10.999], [0.996, 9.025, 6.377], [5.528, 10.303, 14.736], [5.669, 6.847, 7.384], [3.729, 0.395, 7.432], [1.188, 6.043, 6.057], [9.689, 3.949, 5.826], [7.618, 1.265, 15.072], [4.06, 9.12, 11.532], [8.648, 3.91, 12.497], [8.726, 1.234, 9.304], [1.53, 7.632, 10.336], [1.482, 4.113, 10.839], [6.398, 7.084, 8.809], [9.891, 7.184, 14.468], [5.809, 2.166, 13.388], [7.564, 5.128, 12.285], [0.336, 4.577, 9.795], [8.734, 0.01, 10.399], [4.537, 6.619, 18.084], [4.002, 1.078, 10.544], [3.985, 4.706, 6.179], [9.458, 1.303, 12.543], [5.18, 3.43, 12.624], [5.349, 4.508, 5.253], [6.988, 3.467, 7.086], [8.98, 2.537, 10.253], [2.635, 0.424, 12.785], [10.188, 5.199, 8.492], [9.614, 4.097, 7.453], [0.62, 3.154, 11.838], [8.946, 6.193, 8.776], [3.477, 3.138, 6.417], [10.245, 6.758, 11.865], [4.702, 2.614, 8.499], [6.479, 0.821, 13.975], [9.328, 7.446, 12.991], [4.13, 2.591, 10.028], [4.295, 1.884, 7.114], [9.55, 2.747, 11.775], [2.595, 9.152, 6.069], [4.532, 5.652, 7.429], [8.241, 4.316, 5.12], [0.747, 9.041, 7.987], [2.681, 3.34, 10.085], [1.384, 6.919, 11.808], [7.808, 7.992, 10.645], [9.236, 9.083, 12.747], [8.18, 1.117, 6.082], [0.695, 7.567, 5.71], [9.844, 1.242, 8.092], [0.072, 10.287, 5.888], [0.232, 5.026, 5.24], [1.867, 10.16, 10.277], [2.716, 5.594, 5.654], [6.854, 4.629, 5.935], [5.634, 1.477, 6.302], [7.288, 1.22, 8.493], [7.161, 0.098, 12.631], [9.772, 1.103, 6.44], [8.675, 10.446, 12.045], [5.046, 8.304, 6.882], [3.22, 8.6, 8.611], [7.393, 5.405, 10.702], [7.704, 6.67, 9.72], [6.85, 6.189, 6.445], [1.764, 8.854, 9.312], [0.929, 5.877, 7.668], [10.278, 2.436, 5.642], [3.131, 10.441, 11.322], [7.044, 1.832, 6.997], [6.851, 4.929, 19.575], [2.968, 3.088, 21.867], [5.411, 1.316, 18.635], [1.719, 6.58, 23.453], [5.822, 4.835, 23.877], [9.356, 6.526, 18.185], [2.758, 10.061, 19.727], [0.572, 4.831, 23.88], [1.72, 3.083, 23.453], [4.166, 1.339, 20.227], [8.217, 3.082, 21.867], [6.852, 1.224, 20.055], [9.196, 10.096, 18.435], [9.631, 8.331, 22.349], [6.969, 3.083, 23.454], [6.779, 5.013, 16.605], [2.753, 3.199, 19.645], [0.575, 8.331, 23.874], [4.382, 8.335, 22.349], [5.496, 10.084, 22.064], [4.129, 4.877, 20.15], [5.513, 4.744, 18.141], [1.698, 1.419, 19.936], [0.574, 1.333, 23.876], [8.216, 6.586, 21.867], [9.45, 1.499, 20.213], [7.942, 6.524, 13.066], [5.199, 8.509, 17.38], [3.015, 4.836, 23.825], [8.15, 6.514, 19.803], [0.245, 6.579, 22.064], [1.815, 5.287, 16.045], [4.089, 8.358, 20.217], [9.333, 8.289, 20.234], [7.753, 9.864, 19.759], [6.908, 8.151, 16.366], [0.247, 3.083, 22.063], [2.966, 10.082, 21.866], [1.268, 10.127, 18.222], [9.632, 4.831, 22.35], [1.441, 2.999, 17.95], [6.798, 2.787, 18.044], [0.163, 1.408, 18.541], [1.624, 8.305, 19.961], [8.266, 1.336, 23.825], [1.718, 10.081, 23.45], [0.136, 8.388, 18.521], [4.129, 10.18, 18.184], [9.666, 4.728, 16.152], [9.632, 1.334, 22.349], [5.824, 1.333, 23.879], [6.968, 6.584, 23.452], [8.096, 3.084, 19.77], [3.016, 8.333, 23.824], [2.944, 6.677, 19.633], [3.016, 1.335, 23.818], [4.255, 3.086, 18.188], [8.263, 4.834, 23.822], [4.382, 4.834, 22.35], [9.266, 4.795, 20.322], [8.267, 8.334, 23.825], [8.216, 10.085, 21.868], [0.558, 4.861, 17.68], [5.495, 3.084, 22.065], [2.966, 6.584, 21.867], [5.824, 8.336, 23.876], [6.873, 8.082, 19.353], [0.243, 10.082, 22.063], [10.133, 8.552, 16.509], [4.384, 1.333, 22.348], [6.97, 10.083, 23.454], [5.495, 6.585, 22.062], [1.67, 4.957, 19.53], [2.018, 5.421, 11.612], [6.162, 4.692, 12.967], [3.367, 9.809, 14.409], [2.724, 4.362, 14.567], [3.644, 3.586, 13.037], [1.466, 6.9, 17.859], [1.905, 7.502, 13.214], [9.893, 1.282, 16.516], [8.29, 10.006, 16.394], [3.663, 8.388, 16.001], [5.928, 8.687, 11.038], [8.266, 3.095, 16.34], [9.417, 3.194, 18.258], [8.422, 6.547, 16.078], [1.03, 0.356, 15.433], [1.469, 7.46, 15.464], [6.614, 10.282, 17.892]]}, "structure_after_r2SCAN": {"cell_angstrom": [10.5, 10.5, 29.0], "elements": "Si O Si O Si O Si Si O O O Si O Si O O O Si O O O O Si O Si O O O O Si O O O O O O Si Si Si Si Si O O O O O Si O O O O O O O O O Si O O O Si Si O O O Si O Si O O Si Si O O Hf Hf O O Hf O Hf O O O O Hf Hf O Hf O Hf O O Hf O O O O O Hf O Hf O O O O Hf O O O O Hf O O Hf O O Hf Hf O O Hf O Hf Hf O Hf O O O Hf O O O Hf O O O O O O Hf Hf O O O O Hg Hg O O O O Dy O Hg Dy O Dy Hg Dy O", "tags": "010100001111110111111101100110010010111010000111100000100001010011010010121221122121122112221112211121211111221211112211122212121221221222121222111111111111111111", "positions_angstrom": [[3.743, 9.258, 7.218], [5.172, 3.284, 10.929], [0.996, 9.025, 6.377], [5.537, 10.046, 14.271], [5.669, 6.847, 7.384], [3.729, 0.395, 7.432], [1.188, 6.043, 6.057], [9.689, 3.949, 5.826], [7.5, 1.208, 14.702], [4.003, 9.106, 11.527], [8.601, 3.824, 12.5], [8.727, 1.211, 9.27], [1.466, 7.526, 10.176], [1.44, 4.071, 10.82], [6.398, 7.084, 8.809], [9.792, 7.196, 14.29], [5.503, 2.066, 13.303], [7.504, 5.024, 12.221], [0.288, 4.525, 9.787], [8.83, -0.074, 10.274], [4.385, 6.69, 17.602], [3.928, 1.046, 10.483], [3.985, 4.706, 6.179], [9.466, 1.219, 12.481], [5.061, 3.4, 12.539], [5.349, 4.508, 5.253], [6.988, 3.467, 7.086], [8.932, 2.493, 10.252], [2.629, 0.501, 12.749], [10.188, 5.199, 8.492], [9.614, 4.097, 7.453], [0.594, 3.099, 11.824], [8.946, 6.193, 8.776], [3.477, 3.138, 6.417], [10.125, 6.776, 11.695], [4.702, 2.614, 8.499], [6.35, 0.748, 13.642], [9.205, 7.437, 12.83], [4.08, 2.567, 9.989], [4.295, 1.884, 7.114], [9.529, 2.686, 11.755], [2.595, 9.152, 6.069], [4.532, 5.652, 7.429], [8.241, 4.316, 5.12], [0.747, 9.041, 7.987], [2.636, 3.32, 10.046], [1.274, 6.905, 11.666], [7.751, 7.895, 10.717], [9.028, 9.084, 12.708], [8.18, 1.117, 6.082], [0.695, 7.567, 5.71], [9.844, 1.242, 8.092], [0.072, 10.287, 5.888], [0.232, 5.026, 5.24], [1.802, 10.081, 10.315], [2.716, 5.594, 5.654], [6.854, 4.629, 5.935], [5.634, 1.477, 6.302], [7.288, 1.22, 8.493], [7.066, 0.251, 12.225], [9.772, 1.103, 6.44], [8.624, 10.436, 11.892], [5.046, 8.304, 6.882], [3.22, 8.6, 8.611], [7.372, 5.312, 10.644], [7.686, 6.62, 9.712], [6.85, 6.189, 6.445], [1.75, 8.824, 9.282], [0.929, 5.877, 7.668], [10.278, 2.436, 5.642], [3.089, 10.422, 11.296], [7.044, 1.832, 6.997], [6.748, 5.142, 18.972], [2.85, 3.279, 21.315], [5.292, 1.509, 18.127], [1.601, 6.771, 22.901], [5.704, 5.025, 23.325], [9.162, 6.809, 17.584], [2.658, 10.269, 19.192], [0.454, 5.022, 23.328], [1.601, 3.273, 22.901], [4.01, 1.54, 19.683], [8.099, 3.272, 21.316], [6.689, 1.454, 19.59], [9.12, 10.247, 17.884], [9.513, 8.521, 21.797], [6.851, 3.274, 22.902], [6.516, 5.004, 15.998], [2.618, 3.345, 19.139], [0.456, 8.522, 23.322], [4.263, 8.525, 21.797], [5.378, 10.275, 21.512], [4.004, 5.012, 19.604], [5.336, 4.856, 17.608], [1.527, 1.591, 19.471], [0.456, 1.524, 23.324], [8.098, 6.776, 21.315], [9.244, 1.582, 19.665], [7.858, 6.43, 13.012], [5.176, 8.645, 17.349], [2.897, 5.027, 23.273], [8.023, 6.729, 19.258], [0.127, 6.77, 21.512], [1.587, 5.347, 15.742], [4.028, 8.545, 19.489], [9.218, 8.479, 19.69], [7.699, 10.16, 19.263], [6.803, 8.196, 16.165], [0.129, 3.274, 21.511], [2.847, 10.273, 21.314], [1.21, 10.327, 17.724], [9.514, 5.021, 21.798], [1.278, 3.15, 17.481], [6.675, 2.948, 17.549], [0.046, 1.551, 18.049], [1.522, 8.514, 19.48], [8.148, 1.527, 23.273], [1.6, 10.272, 22.898], [0.064, 8.584, 18.047], [4.048, 10.413, 17.65], [9.442, 4.784, 15.743], [9.514, 1.524, 21.798], [5.705, 1.523, 23.327], [6.849, 6.774, 22.9], [7.931, 3.28, 19.252], [2.898, 8.524, 23.272], [2.772, 6.796, 19.103], [2.898, 1.525, 23.266], [4.095, 3.22, 17.629], [8.145, 5.025, 23.27], [4.263, 5.025, 21.798], [9.171, 5.012, 19.708], [8.149, 8.524, 23.273], [8.098, 10.275, 21.316], [0.281, 4.949, 17.322], [5.377, 3.274, 21.513], [2.848, 6.774, 21.315], [5.706, 8.526, 23.324], [6.716, 8.337, 18.922], [0.125, 10.272, 21.512], [10.324, 8.93, 15.982], [4.266, 1.524, 21.796], [6.852, 10.274, 22.902], [5.377, 6.776, 21.51], [1.52, 5.088, 19.088], [1.908, 5.4, 11.597], [6.119, 4.58, 12.921], [3.329, 9.847, 14.314], [2.525, 4.356, 14.361], [3.52, 3.634, 12.86], [1.298, 7.016, 17.479], [1.8, 7.614, 12.99], [9.861, 1.442, 15.972], [8.17, 9.981, 15.925], [3.508, 8.466, 15.793], [5.859, 8.586, 11.085], [8.131, 3.11, 15.847], [9.272, 3.288, 17.768], [8.064, 6.479, 15.573], [0.893, 0.344, 15.041], [1.398, 7.505, 15.181], [6.556, 10.481, 17.452]]}, "notes_on_the_results": {"known_limit": "Where our DFT code holds a lanthanide's 4f shell in the core, it uses pslibrary's PAW files with an added f projector. That projector was set by agreement with VASP, so a repeat in VASP isn't wholly independent. "}, "run_times": ["melt and quench of 2 cells with the learned potential PET-MAD, 64 runs (162 atoms): 2,277 to 5,205 s each on 4 vCPUs (AMD EPYC, Intel Xeon).", "r²SCAN relaxation in our DFT code, 122 runs (162 atoms): 187 to 1,549 s each on 16 vCPUs (AMD EPYC, Intel Xeon).", "HSE06 single point in our DFT code, 3 runs (162 atoms): 560 to 1,473 s each on 16 vCPUs (AMD EPYC, Intel Xeon)."]}